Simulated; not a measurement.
{"material": "amorphous SiO₂/largely crystalline HfO₂ with an oxide layer of 75% Ga and 25% Mo", "family": "dipole layers between amorphous silica and largely crystalline hafnia", "design": {"dopant": "Mo", "codopant": "Ga", "share": 75}, "added_cations_1e14_per_cm2": {"Ga": 5.44, "Mo": 1.81}, "method": "Learned potentials made this structure. NEP89 quenched the two films, and PET-MAD relaxed them, and then, with every mass set to 25 u, melted the middle of the stack at 5000 K, held it at 3200 K for 4.5 ps, cooled it to 1400 K in 9 ps and then to 100 K, and relaxed it. r²SCAN at 500 eV (PAW, Γ point, dipole correction) then relaxed it for up to 12 steps, towards 0.12 eV/Å. Atoms tagged 0 stayed where the potentials put them, and those tagged 2 moved as one body. The undoped stacks' and crystalline oxides' values were calculated beforehand in the DFT code, with the same PAW files. A threshold shift is the vacuum step of a blank, which is the same stack with a layer of HfO₂, less this stack's.", "check_against_measurements": "This method missed its check: for six elements, differences between mean shifts were 0.32 V off, where 0.25 was allowed and predicting no change gives 0.44. That supports a large change's direction, and not its size. The other quantities are unchecked. No measured shift was compared for Ga. No measured shift was compared for Mo.", "limits": "There is no silicon channel, gate metal or fixed charge, and the layer was put at the interface by hand. The potentials have no explicit long-range electrostatics. PET-MAD's energies favour large dipoles more than r²SCAN's do, so it probably exaggerates differences between layers. The slab's free faces can set its gap. The melt's height is fixed by an assumed volume for each oxide, which the added thickness mostly repeats.", "note": "This is one small glass. Its step scatters from glass to glass by 0.6 to 1.2 V, depending on the layer, so only the mean of many is a prediction. A state's shares are as the DFT code divides it among the atoms, and another division would give other shares.", "zero_of_the_shifts": "The blank only adds HfO₂ to HfO₂, which should shift nothing, yet its vacuum step lies 0.26 ± 0.05 V from that of the stack with no layer, for an unknown cause. So the zero of these shifts is unsure by about that much, and those from the blank were mostly more negative than the measured ones.", "threshold_shift_of_all_cells_V": {"mean": 0.204, "standard_error": 0.068, "cells": 126, "mean_from_the_stack_with_no_layer": 0.467}, "r2SCAN": {"vacuum_step_hafnia_less_silica_eV": -2.607, "slab_gap_eV": 2.042, "highest_filled_state_shares": {"O": 0.96, "Si": 0.03, "Hf": 0.0, "Ga": 0.01, "Mo": 0.0}, "lowest_empty_state_shares": {"O": 0.38, "Si": 0.0, "Hf": 0.08, "Ga": 0.0, "Mo": 0.54}, "threshold_shift_V": 1.224, "largest_force_left_eV_per_angstrom": 0.093, "dopants": {"Ga": {"effective_coordination_number": 4.0, "oxygen_bond_angstrom": 1.87, "share_of_its_oxygens_on_Si": 0.35, "share_of_its_oxygens_on_Hf": 0.65}, "Mo": {"effective_coordination_number": 3.73, "oxygen_bond_angstrom": 1.787, "share_of_its_oxygens_on_Si": 0.12, "share_of_its_oxygens_on_Hf": 0.75}}, "Si_O_Si_bridges": 43, "oxygens_on_one_Si": 10, "O_O_bonds": 0}, "structure_from_the_learned_potentials": {"cell_angstrom": [10.5, 10.5, 29.0], "elements": "O O O O O O O O Si O Si O O O Si O Si O O Si O Si O O Si Si Si O O O Si O O O Si O Si O O O Si O O O O O O O O Si Si Si Si O Si O O O O Si O O Si O Si O Si O O O Si Si Hf O O Hf Hf O O O O Hf O O O O O Hf O Hf O O O O Hf O O Hf O Hf O Hf O O O O O O Hf O O O O Hf Hf Hf O Hf O O Hf O O O Hf O Hf O O O Hf Hf O O Hf O Hf O O O Hf O Hf O Ga O O Ga O O O Ga Ga O O O O O Ga Ga O Mo Mo O O O O", "tags": "00101010110110110010100000011110010101010110100010100010111100111010101121212222121221211112112121121212221122221211212211212212212211211112121111111111111111111111111", "positions_angstrom": [[5.346, 7.885, 5.428], [6.791, 5.822, 5.829], [8.209, 9.908, 10.088], [0.037, 2.566, 6.644], [4.033, 4.799, 17.018], [3.437, 4.273, 8.063], [0.24, 9.414, 10.808], [1.665, 0.792, 5.676], [5.357, 7.527, 10.976], [6.639, 1.673, 9.973], [1.586, 2.216, 6.438], [6.966, 4.37, 9.568], [2.382, 8.18, 11.886], [2.336, 8.826, 7.174], [7.908, 0.856, 9.428], [1.772, 3.054, 9.951], [7.77, 0.373, 6.277], [4.191, 5.452, 5.804], [2.594, 7.364, 16.43], [1.474, 7.513, 7.651], [0.756, 4.919, 16.131], [8.383, 5.905, 6.098], [7.542, 0.557, 7.872], [5.347, 9.317, 7.624], [9.937, 8.491, 5.888], [5.214, 8.133, 8.739], [2.143, 9.734, 5.813], [1.277, 4.763, 11.732], [8.714, 8.347, 12.231], [4.19, 8.291, 9.991], [2.834, 7.729, 13.381], [5.153, 6.782, 7.824], [8.458, 3.424, 7.963], [2.94, 2.697, 12.266], [2.932, 2.97, 8.878], [8.241, 3.086, 12.194], [5.375, 6.476, 6.226], [3.839, 6.559, 13.712], [8.534, 5.994, 7.723], [4.937, 6.004, 11.239], [9.028, 3.075, 6.465], [9.094, 0.483, 12.268], [9.588, 4.952, 10.035], [8.937, 9.77, 5.978], [0.153, 6.973, 11.242], [9.098, 7.178, 5.351], [3.725, 9.862, 5.372], [1.899, 6.135, 6.871], [9.162, 1.781, 10.003], [8.52, 4.809, 8.834], [9.298, 1.96, 11.63], [2.922, 4.879, 6.632], [5.168, 9.394, 5.996], [10.449, 7.977, 7.342], [8.206, 4.363, 13.238], [0.84, 8.941, 5.109], [6.463, 7.76, 9.754], [3.335, 9.02, 14.297], [8.372, 3.674, 14.694], [1.609, 3.198, 11.545], [6.382, 10.398, 5.563], [2.355, 1.893, 7.824], [1.182, 8.081, 10.754], [4.431, 2.681, 9.48], [5.937, 3.134, 10.04], [8.192, 1.866, 5.768], [4.51, 2.782, 12.725], [2.261, 3.598, 5.84], [1.643, 7.546, 9.271], [8.988, 4.465, 5.613], [10.343, 5.453, 11.426], [9.181, 9.6, 11.372], [3.764, 2.509, 23.466], [5.805, 8.191, 12.371], [2.475, 4.262, 23.836], [6.914, 9.339, 16.298], [1.098, 4.261, 22.366], [10.476, 9.511, 22.07], [7.756, 6.004, 21.875], [7.751, 9.506, 21.875], [3.565, 8.624, 18.619], [3.761, 9.509, 23.467], [7.442, 8.242, 14.863], [5.229, 6.01, 22.068], [4.915, 7.759, 23.887], [9.288, 4.178, 20.05], [2.502, 9.509, 21.883], [5.176, 7.438, 18.643], [3.066, 0.429, 17.901], [0.114, 4.339, 18.42], [6.512, 7.676, 20.166], [7.72, 7.758, 23.828], [1.253, 0.914, 20.226], [9.061, 3.079, 17.829], [1.098, 7.762, 22.368], [6.643, 2.268, 18.168], [2.47, 0.759, 23.838], [5.158, 0.919, 18.781], [6.157, 9.63, 18.431], [3.766, 6.009, 23.464], [6.602, 0.809, 20.278], [6.35, 4.261, 22.361], [6.444, 5.797, 18.192], [10.161, 7.762, 23.891], [4.917, 4.26, 23.889], [2.472, 7.762, 23.839], [1.545, 2.819, 18.015], [1.545, 4.245, 20.168], [9.009, 9.509, 23.459], [2.506, 6.013, 21.883], [10.479, 2.511, 22.07], [5.225, 9.511, 22.071], [7.764, 0.651, 16.112], [9.011, 2.51, 23.46], [7.934, 2.58, 16.275], [10.359, 7.646, 18.577], [4.912, 0.76, 23.891], [2.547, 2.416, 19.781], [7.719, 0.762, 23.824], [10.159, 0.76, 23.888], [3.551, 9.24, 16.531], [6.683, 4.167, 20.132], [7.722, 4.262, 23.837], [1.407, 7.8, 20.223], [6.342, 0.761, 22.359], [7.753, 2.518, 21.876], [7.771, 9.477, 19.731], [10.482, 6.012, 22.075], [10.164, 4.259, 23.89], [4.666, 3.908, 13.854], [1.096, 0.761, 22.366], [9.011, 6.008, 23.462], [10.47, 1.092, 16.474], [0.75, 9.49, 18.33], [6.345, 7.761, 22.358], [3.84, 0.72, 20.236], [2.294, 9.729, 19.72], [5.126, 10.393, 15.87], [5.224, 8.012, 16.705], [2.504, 2.507, 21.884], [7.938, 5.828, 19.767], [5.226, 2.511, 22.07], [8.016, 2.532, 19.709], [8.961, 0.659, 19.338], [5.087, 5.451, 12.973], [4.323, 2.902, 18.823], [7.032, 5.587, 13.219], [4.039, 0.306, 14.312], [6.246, 3.789, 16.341], [8.611, 9.046, 17.779], [4.083, 5.963, 19.375], [9.779, 0.07, 17.739], [2.372, 6.07, 19.916], [2.612, 0.599, 15.426], [5.535, 3.365, 11.605], [0.309, 2.391, 12.023], [4.918, 1.28, 13.163], [1.212, 6.094, 18.405], [1.732, 1.416, 16.775], [7.363, 7.646, 13.168], [9.016, 7.78, 20.04], [1.147, 6.597, 15.759], [5.379, 4.241, 17.826], [9.469, 5.265, 12.77], [1.367, 7.116, 14.03], [10.353, 7.572, 16.398], [9.21, 5.921, 18.214]]}, "structure_after_r2SCAN": {"cell_angstrom": [10.5, 10.5, 29.0], "elements": "O O O O O O O O Si O Si O O O Si O Si O O Si O Si O O Si Si Si O O O Si O O O Si O Si O O O Si O O O O O O O O Si Si Si Si O Si O O O O Si O O Si O Si O Si O O O Si Si Hf O O Hf Hf O O O O Hf O O O O O Hf O Hf O O O O Hf O O Hf O Hf O Hf O O O O O O Hf O O O O Hf Hf Hf O Hf O O Hf O O O Hf O Hf O O O Hf Hf O O Hf O Hf O O O Hf O Hf O Ga O O Ga O O O Ga Ga O O O O O Ga Ga O Mo Mo O O O O", "tags": "00101010110110110010100000011110010101010110100010100010111100111010101121212222121221211112112121121212221122221211212211212212212211211112121111111111111111111111111", "positions_angstrom": [[5.346, 7.885, 5.428], [6.791, 5.822, 5.829], [8.14, 9.944, 10.148], [0.037, 2.566, 6.644], [3.699, 5.007, 16.968], [3.437, 4.273, 8.063], [0.174, 9.483, 10.837], [1.665, 0.792, 5.676], [5.236, 7.571, 10.978], [6.617, 1.692, 9.982], [1.586, 2.216, 6.438], [6.955, 4.379, 9.573], [2.243, 8.16, 11.885], [2.336, 8.826, 7.174], [7.877, 0.873, 9.426], [1.758, 3.129, 9.934], [7.77, 0.373, 6.277], [4.191, 5.452, 5.804], [2.189, 7.62, 16.455], [1.474, 7.513, 7.651], [0.242, 5.119, 16.146], [8.383, 5.905, 6.098], [7.542, 0.557, 7.872], [5.347, 9.317, 7.624], [9.937, 8.491, 5.888], [5.214, 8.133, 8.739], [2.143, 9.734, 5.813], [1.224, 4.893, 11.708], [8.661, 8.492, 12.373], [4.139, 8.332, 9.945], [2.634, 7.799, 13.411], [5.153, 6.782, 7.824], [8.458, 3.424, 7.963], [2.862, 2.846, 12.285], [2.932, 2.97, 8.878], [8.181, 3.182, 12.129], [5.375, 6.476, 6.226], [3.713, 6.718, 13.797], [8.534, 5.994, 7.723], [4.76, 6.072, 11.295], [9.028, 3.075, 6.465], [9.066, 0.594, 12.29], [9.576, 4.928, 10.037], [8.937, 9.77, 5.978], [-0.034, 7.058, 11.17], [9.098, 7.178, 5.351], [3.725, 9.862, 5.372], [1.899, 6.135, 6.871], [9.14, 1.799, 9.987], [8.52, 4.809, 8.834], [9.253, 2.052, 11.6], [2.922, 4.879, 6.632], [5.168, 9.394, 5.996], [10.449, 7.977, 7.342], [8.075, 4.482, 13.141], [0.84, 8.941, 5.109], [6.409, 7.736, 9.807], [2.985, 9.184, 14.267], [8.133, 3.796, 14.609], [1.552, 3.326, 11.51], [6.382, 10.398, 5.563], [2.355, 1.893, 7.824], [1.068, 8.121, 10.728], [4.415, 2.685, 9.498], [5.917, 3.152, 10.046], [8.192, 1.866, 5.768], [4.437, 2.893, 12.715], [2.261, 3.598, 5.84], [1.589, 7.565, 9.282], [8.988, 4.465, 5.613], [10.265, 5.525, 11.406], [9.127, 9.688, 11.425], [3.202, 2.84, 23.354], [5.665, 8.293, 12.35], [1.912, 4.593, 23.724], [6.414, 9.532, 16.226], [0.536, 4.592, 22.254], [9.914, 9.842, 21.957], [7.194, 6.335, 21.763], [7.188, 9.837, 21.763], [3.082, 8.999, 18.558], [3.198, 9.84, 23.354], [7.074, 8.427, 14.856], [4.667, 6.341, 21.956], [4.352, 8.09, 23.775], [8.739, 4.5, 19.956], [1.94, 9.84, 21.771], [4.641, 7.73, 18.58], [2.507, 0.746, 17.781], [-0.368, 4.644, 18.281], [5.96, 8.016, 20.098], [7.158, 8.089, 23.715], [0.712, 1.253, 20.124], [8.568, 3.376, 17.77], [0.535, 8.093, 22.256], [6.122, 2.544, 18.035], [1.907, 1.09, 23.725], [4.627, 1.195, 18.665], [5.669, 9.919, 18.342], [3.204, 6.34, 23.352], [6.06, 1.135, 20.174], [5.787, 4.592, 22.249], [5.964, 6.146, 18.142], [9.599, 8.093, 23.779], [4.354, 4.591, 23.776], [1.91, 8.093, 23.727], [1.048, 3.105, 17.908], [1.001, 4.584, 20.042], [8.447, 9.84, 23.346], [1.944, 6.344, 21.77], [9.916, 2.843, 21.958], [4.663, 9.843, 21.959], [7.418, 0.832, 16.229], [8.448, 2.842, 23.347], [7.576, 2.802, 16.177], [9.802, 7.979, 18.418], [4.35, 1.092, 23.778], [2.048, 2.735, 19.661], [7.157, 1.093, 23.712], [9.597, 1.091, 23.776], [3.065, 9.51, 16.454], [6.128, 4.447, 19.954], [7.16, 4.594, 23.724], [0.84, 8.132, 20.097], [5.78, 1.092, 22.246], [7.19, 2.849, 21.763], [7.252, 9.776, 19.628], [9.919, 6.343, 21.963], [9.601, 4.59, 23.778], [4.604, 4.011, 13.857], [0.533, 1.092, 22.254], [8.448, 6.339, 23.349], [9.959, 1.47, 16.323], [0.174, 9.831, 18.168], [5.782, 8.092, 22.246], [3.286, 1.02, 20.111], [1.711, 10.06, 19.582], [4.67, 10.677, 15.854], [4.746, 8.27, 16.638], [1.942, 2.838, 21.772], [7.453, 6.146, 19.658], [4.664, 2.843, 21.958], [7.504, 2.822, 19.602], [8.4, 0.945, 19.154], [4.956, 5.602, 13.038], [3.857, 3.175, 18.756], [6.925, 5.722, 13.164], [3.603, 0.512, 14.231], [6.022, 4.18, 16.314], [8.09, 9.229, 17.683], [3.518, 6.326, 19.331], [9.123, 0.368, 17.461], [1.804, 6.41, 19.799], [2.143, 0.806, 15.306], [5.506, 3.396, 11.612], [0.251, 2.522, 11.995], [4.731, 1.371, 13.201], [0.703, 6.44, 18.246], [1.227, 1.686, 16.637], [7.218, 7.81, 13.165], [8.492, 8.073, 19.941], [0.766, 6.783, 15.786], [5.062, 4.482, 17.781], [9.388, 5.341, 12.75], [1.178, 7.152, 14.056], [9.952, 7.836, 16.227], [8.71, 6.226, 18.097]]}, "run_times": ["melt and quench of 2 cells with the learned potential PET-MAD, 64 runs (167 atoms): 2,276 to 6,122 s each on 4 vCPUs (AMD EPYC, Intel Xeon).", "r²SCAN relaxation, 128 runs (167 atoms): 87 to 890 s each on 16 vCPUs (AMD EPYC, Intel Xeon).", "HSE06 single point, 4 runs (167 atoms): 673 to 1,024 s each on 16 vCPUs (AMD EPYC, Intel Xeon)."]}